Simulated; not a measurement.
{"formula": "LiCdSbF6", "space_group": "P312", "property": "Mössbauer parameters", "of": {"nucleus": "121Sb"}, "method": {"name": "r²SCAN", "program": "dft", "known_error": "In our tests its isomer shifts missed 16 measured ones by 0.5 mm/s on average, and its quadrupole couplings missed 83 measured ones of various elements, three of them Sb's, by 10% in the median."}, "notes": ["The parameters are for atoms at rest. Velocities are for the γ ray of 37.13 keV. The coupling is eQVzz, for the ground level's tabulated quadrupole moment Q of −543 mb (Stone, IAEA, INDC(NDS)-0833, 2021).", "The isomer shift is against InSb, from the density at the nucleus by a straight line that is fitted to the measured shifts of 16 sites. In our tests that line put InSb itself at +0.47 mm/s, and not at zero. How well it ranks similar crystals hasn't been tested.", "Spin–orbit coupling is left out, which can move the gradients at and beside Sb. In our tests it moved some heavy elements' by next to nothing, and Bi's in Bi₂Se₃ by over half.", "The remaining notes are on the crystal's structure and ground state.", "The gap of a halide in r²SCAN is typically 25 to 35% too narrow, by our tests."], "structure": {"cell": {"a": 5.395, "c": 4.898}, "sites": [["Li", "1a", 0, 0, 0], ["Cd", "1c", "1/3", "2/3", 0], ["Sb", "1f", "2/3", "1/3", 0.5], ["F", "6l", 0.3214, 0.0113, 0.7628]], "relaxed_in": "r²SCAN", "starting_structure": "a calculated one from the Alexandria database"}, "values": {"sites": {"Sb": {"isomer_shift_mm_per_s": -12.69, "quadrupole_coupling_mm_per_s": 0.51, "Vzz_1e21_V_per_m2": -1.17, "asymmetry": 0, "Vzz_axis": "along c"}}}, "ground_state": {"method": "r²SCAN", "program": "dft", "energy_above_hull_meV_per_atom": 103, "magnetic_order": "none"}, "notes_on_the_results": {"notes": ["By Löwdin's projections, Sb's valence shell holds 1.94 s and 1.28 p electrons, of which the p orbital along the axis of Vzz holds 0.44 electrons, and the two across it 0.42 each on average. These counts move charge from anions to cations, so they compare only between sites with like neighbours, and to about 0.03 electron. In our tests an imbalance of under 0.2 electron followed the gradient poorly. In a few test crystals an s electron was worth about −19 mm/s of shift, and a p electron +1."]}, "run_times": {"this_property": ["r²SCAN single point with electric field gradients (9 atoms, 392 k-points): 6 s on 4 vCPUs (AMD EPYC).", "r²SCAN single point (9 atoms, 392 k-points): 8 s on 4 vCPUs (AMD EPYC).", "Together these used 56 vCPU-seconds."]}}